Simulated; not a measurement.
{"formula": "CsCdCrCl6", "space_group": "P312", "property": "refractive index and optical absorption", "method": {"name": "r²SCAN+U+rVV10 by independent particles, moved to HSE06's gap, without excitons, local fields, phonons or spin–orbit coupling", "program": "dft", "known_error": "We have no test on magnets, and in our tests on 54 other crystals with direct gaps over 1.2 eV, it missed the refractive index measured below the gap by 3% on average."}, "notes": ["In a magnet one shift for all transitions is crude, and those within an ion's own shell, which colour many such crystals, are missing.", "The onsets share the error of HSE06's gap. In our tests on 44 magnetic insulators of 3d metals, HSE06 missed the measured gap, mostly an edge of absorption, by 0.7 eV on average, and was usually too wide.", "The remaining notes are on the crystal's structure and ground state.", "In our tests on five chlorides and bromides, the gap in r²SCAN with a U was up to 1.5 eV too narrow.", "r²SCAN+U+rVV10 can choose the wrong magnetic order, or give one to a crystal that really has none."], "caution": "Some of these results are doubtful; see the notes after them.", "values": {"refractive_index_at_long_wavelengths": 1.72, "electronic_permittivity": 2.94, "refractive_index_at_589_nm": 1.75, "refractive_index_at_589_nm_by_polarisation": {"across c": 1.76, "along c": 1.74}, "birefringence_at_long_wavelengths": 0.015, "birefringence_at_589_nm": 0.018, "abbe_number": 29, "onset_of_direct_absorption_at_1_per_μm_eV": 4.25, "onset_above_band_gap_eV": 0.05, "onset_of_direct_absorption_at_10_per_μm_eV": 4.84, "direct_absorption_at_589_nm_per_μm": 0, "efficiency_of_an_ideal_solar_cell_0.5_μm_thick_by_direct_absorption_percent": 0.0}, "structure": {"cell": {"a": 6.476, "c": 7.707}, "sites": [["Cs", "1a", 0, 0, 0], ["Cd", "1d", "1/3", "2/3", 0.5], ["Cr", "1f", "2/3", "1/3", 0.5], ["Cl", "6l", 0.3796, 0.0301, 0.3197]], "relaxed_in": "r²SCAN+U+rVV10 (U = 1 eV on Cr)", "starting_structure": "a calculated one from the Alexandria database"}, "ground_state": {"method": "r²SCAN+U+rVV10", "program": "dft", "energy_above_hull_meV_per_atom": 47, "magnetic_order": "antiferromagnetic"}, "notes_on_the_results": {"notes": ["Every transition is moved up by 1.16 eV, which makes the least direct gap 4.23 eV, as in HSE06. The band gap in HSE06 is 4.20 eV, and without phonons nothing is absorbed between the two.", "The transition across r²SCAN+U+rVV10's least direct gap is weak: its Kane energy 2|p|²/m is 0.03 eV, as a mean over polarisations (0.02 across c and 0.04 along c). That is summed over the 2 transitions within about 0.03 eV of the lowest. The first transition at that point whose mean Kane energy is 1 eV or more lies 1.96 eV higher.", "The polarisations' onsets lie close together: their spread, from where one reaches 1 per μm to where all do, is 0.03 eV.", "Up to 11 eV, the mean ε₂, smoothed by 0.1 eV, has 5 peaks, of which the lowest in energy and the most prominent are 0.50 at 4.4 eV, 1.3 at 5.2 eV, 3.5 at 6.3 eV and 3.1 at 7.9 eV.", "The order of its spins splits polarisations that the given structure makes alike, so the spread of the onsets is unsure, and the birefringence may owe something to that order."]}, "run_times": {"this_property": ["HSE06 single point with band energies (18 atoms, 12 k-points, bands at 4 k-points, spin-polarised): 2.2 min on 16 vCPUs (Intel Xeon).", "r²SCAN+U+rVV10 single point with independent-particle optics (18 atoms, 96 k-points, 193 bands, k·p interpolation between the k-points, spin-polarised): 4.0 min on 16 vCPUs (Intel Xeon).", "r²SCAN+U+rVV10 single point with independent-particle optics (18 atoms, 96 k-points, 1 k-point for the optics, 51 empty bands, spin-polarised): 2.2 min on 16 vCPUs (Intel Xeon).", "Together these used 2.2 vCPU-hours."]}}